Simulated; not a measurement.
{"formula": "TiFe", "space_group": "Pm-3m", "property": "relaxed structure and ground state", "method": {"name": "PBEsol", "program": "dft", "in_general": "The crystal is relaxed with density functional theory in a plane-wave PAW code, using PBEsol, a GGA functional, with spin. DFT starts from a learned potential's guess (PET-MAD or PET-OMat) where that lies near the starting structure, and from the starting structure too where the guess goes far. A few collinear magnetic orders are tried wherever a moment survives, and the relaxation keeps the starting symmetry unless such an order lowers it. All this is at 0 K, for perfectly ordered crystals, without zero-point energy, spin–orbit coupling, a Hubbard U or long-range dispersion forces."}, "structure": {"cell": {"a": 2.916}, "sites": [["Ti", "1a", 0, 0, 0], ["Fe", "1b", 0.5, 0.5, 0.5]], "relaxed_in": "PBEsol", "starting_structure": "a measured one from the Crystallography Open Database", "before_relaxation": {"space_group": "Pm-3m", "cell": {"a": 2.976}, "sites": [["Ti", "1a", 0, 0, 0], ["Fe", "1b", 0.5, 0.5, 0.5]]}}, "values": {"volume_Å3_per_atom": 12.4, "density_g_per_cm3": 6.94, "formation_energy_eV_per_atom": -0.451, "band_gap_eV": 0.0, "magnetic_order": "none"}, "measured": ["Measured at an unlisted temperature: a = 2.976 Å (Ray et al., Metallurgical Transactions 3, 627, 1972; COD 1522778). The relaxed volume is 5.9% smaller."], "notes_on_the_results": {"notes": ["Relaxed TiFe: space group Pm-3m, 2 atoms in the primitive cell, 12.40 Å³ per atom, 6.94 g/cm³", "Neighbours: Ti has 8 Fe at 2.53 Å and 6 Ti at 2.92 Å. Fe has 8 Ti at 2.53 Å and 6 Fe at 2.92 Å.", "Formation energy: −0.451 eV per atom, from ω-Ti (space group P6/mmm; PBEsol puts this form 14 meV per atom lower than hcp Ti) and hcp Fe (space group P6_3/mmc, antiferromagnetic in PBEsol, unlike the real metal; PBEsol puts this form 37 meV per atom lower than bcc Fe).", "Magnetism: no moments. No lower state came from starting with parallel or opposed spins.", "Band gap (PBEsol): none, so it is a metal. Its electrons could fill whole bands, but these overlap the next by at least 1.03 eV. The density of states at the Fermi level, averaged over about 0.1 eV, is 0.24 per eV per atom."]}, "run_times": {"this_calculation": ["PBEsol single point, 12 runs: from 1 s (2 atoms, 2,000 k-points, light settings) to 45 s (4 atoms, 1,024 k-points, spin-polarised, light settings) on 4 vCPUs (Intel Xeon), summing to 2.5 min.", "PBEsol relaxation, 2 runs (2 atoms): 5 s (3,456 k-points, 4 steps) and 5 s (8,788 k-points, 3 steps) on 4 vCPUs (Intel Xeon).", "PBEsol single point with band energies (2 atoms, 2,048 k-points, bands at 288 k-points): 6 s on 4 vCPUs (Intel Xeon).", "Together these used 11 vCPU-minutes."]}}